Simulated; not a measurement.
{"formula": "C2H9CoNO7P2", "space_group": "P-1", "property": "refractive index and optical absorption", "method": {"name": "r²SCAN+U+rVV10 by independent particles, moved to HSE06's gap, without excitons, local fields, phonons or spin–orbit coupling", "program": "dft", "known_error": "We have no test on magnets, and in our tests on 54 other crystals with direct gaps over 1.2 eV, it missed the refractive index measured below the gap by 3% on average."}, "notes": ["In a magnet one shift for all transitions is crude, and those within an ion's own shell, which colour many such crystals, are missing. Local fields would lower the index and the absorption most for light polarised perpendicular to its chains.", "The onsets share the error of HSE06's gap. In our tests on 44 magnetic insulators of 3d metals, HSE06 missed the measured gap, mostly an edge of absorption, by 0.7 eV on average, and was usually too wide.", "The remaining notes are on the crystal's structure and ground state.", "In our tests on oxides, the gap in r²SCAN with a U missed measured ones by 0.5 eV on average, and was about as often too wide as too narrow.", "r²SCAN+U+rVV10 can choose the wrong magnetic order, or give one to a crystal that really has none."], "caution": "Some of these results are doubtful; see the notes after them.", "structure": {"cell": {"a": 5.467, "b": 7.659, "c": 9.795, "alpha": 71.08, "beta": 82.51, "gamma": 87.78}, "sites": [["N", "2i", 0.2001, 0.1425, 0.3659], ["H", "2i", 0.0425, 0.1782, 0.3156], ["H", "2i", 0.1332, 0.7946, 0.0634], ["H", "2i", 0.1577, 0.1208, 0.476], ["H", "2i", 0.1979, 0.3886, 0.0365], ["H", "2i", 0.2404, 0.8438, 0.8415], ["H", "2i", 0.2599, 0.1509, 0.0605], ["H", "2i", 0.2846, 0.0297, 0.3446], ["H", "2i", 0.3139, 0.2579, 0.3307], ["H", "2i", 0.4883, 0.3205, 0.968], ["Co", "2i", 0.1688, 0.6361, 0.3637], ["C", "2i", 0.1943, 0.3181, 0.8428], ["C", "2i", 0.2909, 0.2917, 0.9864], ["P", "2i", 0.2843, 0.5464, 0.71], ["P", "2i", 0.2887, 0.1424, 0.7552], ["O", "2i", 0.0744, 0.6825, 0.1415], ["O", "2i", 0.1051, 0.1583, 0.648], ["O", "2i", 0.1303, 0.5579, 0.5864], ["O", "2i", 0.2093, 0.6963, 0.7767], ["O", "2i", 0.2438, 0.9512, 0.8824], ["O", "2i", 0.4389, 0.4592, 0.331], ["O", "2i", 0.4419, 0.8405, 0.307]], "relaxed_in": "r²SCAN+U+rVV10 (U = 2.3 eV on Co)", "starting_structure": "a measured one from the Crystallography Open Database"}, "values": {"refractive_index_at_long_wavelengths": 1.64, "electronic_permittivity": 2.69, "refractive_index_at_589_nm": 1.65, "refractive_index_at_589_nm_by_polarisation": {"at 43° from c": 1.64, "at 25° from b": 1.66, "at 12° from a": 1.67}, "birefringence_at_long_wavelengths": 0.03, "birefringence_at_589_nm": 0.031, "abbe_number": 66, "onset_of_direct_absorption_at_1_per_μm_eV": 5.0, "onset_above_band_gap_eV": 0.02, "onset_of_direct_absorption_at_10_per_μm_eV": 7.57, "direct_absorption_at_589_nm_per_μm": 0, "efficiency_of_an_ideal_solar_cell_0.5_μm_thick_by_direct_absorption_percent": 0.0}, "ground_state": {"method": "r²SCAN+U+rVV10", "program": "dft", "energy_above_hull_meV_per_atom": 89, "magnetic_order": "antiferromagnetic"}, "notes_on_the_results": {"notes": ["Every transition is moved up by 1.17 eV, which makes the least direct gap 4.98 eV, as in HSE06. That is also its band gap.", "The transition across r²SCAN+U+rVV10's least direct gap is weak: its Kane energy 2|p|²/m is 0.01 eV, as a mean over polarisations. That is summed over the 2 transitions within about 0.03 eV of the lowest. The first transition at that point whose mean Kane energy is 1 eV or more lies 2.77 eV higher.", "Some polarisation reaches 1 per μm at 4.98 eV, but from 5.18 to 5.54 eV none does, and only at 6.00 eV do they all. The first polarisation lies at 21° from c and the last nearly perpendicular to the ac plane, 73° apart. In between, the strongest absorption falls back to 0.00 per μm, at 5.38 eV.", "A weaker band lies below the main absorption, and the onset at 1 per μm may be either's."]}, "run_times": {"this_property": ["HSE06 single point with band energies (88 atoms, 8 k-points, bands at 4 k-points, spin-polarised): 95 s on 32 vCPUs (AMD EPYC).", "r²SCAN+U+rVV10 single point with independent-particle optics (88 atoms, 4×4×4 k-mesh, 399 bands, k·p interpolation between the k-points, spin-polarised): 7.2 min on 16 vCPUs (AMD EPYC).", "r²SCAN+U+rVV10 single point with independent-particle optics (88 atoms, 4×4×4 k-mesh, 1 k-point for the optics, 147 empty bands, spin-polarised): 6.0 min on 16 vCPUs (AMD EPYC).", "Together these used 4.4 vCPU-hours."]}}